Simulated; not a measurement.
{"formula": "K2LiRh3F12", "space_group": "R-3m", "property": "spin–orbit splittings at the band edges", "method": {"name": "r²SCAN with spin–orbit coupling", "program": "dft", "known_error": "In our tests on 11 semiconductors with no atom heavier than tellurium, r²SCAN's split-off energies were typically 5% under the measured ones (in Carrier and Wei, arXiv:cond-mat/0403409), while its gaps are usually too narrow, and its spin splittings have had only one test against measurement (Sakano et al., arXiv:1205.3005)."}, "notes": ["The bands, and so the gap, were made self-consistent with spin–orbit coupling, with no atom moved.", "The crystal has an inversion, which with time reversal keeps every level twofold, so no band's spins are split.", "Coordinates of k are in the reciprocal axes of the conventional cell.", "The remaining notes are on the crystal's structure and ground state.", "In our tests on compounds of Rh, Ir, Pd, Pt or Au with oxygen or a halogen, the gap in r²SCAN was typically 30 to 50% narrower than HSE06's, which may itself be too wide."], "structure": {"cell": {"a": 7.177, "c": 17.887}, "sites": [["K", "6c", 0, 0, 0.3493], ["Li", "3a", 0, 0, 0], ["Rh", "9d", 0.5, 0, 0.5], ["F", "18h", 0.1376, 0.8624, 0.1948], ["F", "18h", 0.1366, 0.8634, 0.9408]], "relaxed_in": "r²SCAN", "starting_structure": "a calculated one from the Alexandria database"}, "values": {"r²SCAN_gap_without_the_coupling_eV": 1.75, "r²SCAN_gap_with_the_coupling_eV": 1.65, "valence_top_at": "zone-boundary point k = (0, 0, 1.5)", "conduction_bottom_at": "zone-boundary point k = (0, 0, 1.5)", "valence_spin_splitting_meV": 0, "valence_spin_splitting_coefficient_α_eV_Å": 0, "conduction_spin_splitting_meV": 0, "conduction_spin_splitting_coefficient_α_eV_Å": 0}, "ground_state": {"method": "r²SCAN", "program": "dft", "energy_above_hull_meV_per_atom": 46, "magnetic_order": "none"}, "notes_on_the_results": {"notes": ["Without the coupling, neither edge is a threefold level that lies clear of the other bands, so no split-off energy is given."]}, "run_times": {"this_property": ["r²SCAN+SOC single point with band energies (18 atoms, 50 k-points, with a search for the band edges over many further k-points): 22 s on 16 vCPUs (Intel Xeon)."]}}